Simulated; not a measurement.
{"formula": "HoRhSn", "space_group": "P-62m", "property": "optical response and colour of a metal", "method": {"name": "r²SCAN", "program": "our DFT code", "known_error": "In our tests on 21 metals, its reflectance near 633 nm missed the measured one by 4 percentage points in the median, but by 19 to 28 in copper, TiN and AuAl₂, and in an earlier test by 38 in VN."}, "notes": ["The spectrum is that of independent particles, without local fields or spin–orbit coupling. The free electrons' damping isn't calculated, but taken as 0.1 eV. The transitions between bands are smeared by 0.1 eV, and their lifetimes, which would smooth peaks and dips, are left out.", "A reflectance is a flat surface's at normal incidence, and the colour is that of its mirror reflection in daylight. They and ε are means over polarisations. The film is free-standing and has that mean ε, and the sunlight is AM1.5G. The sphere is far smaller than the wavelength, and a value for a range is a mean over photon energy. The dip is the lowest clear local minimum from 390 to 750 nm, and its place is only rough.", "The 4f electrons of Ho are held in the core, so every transition from or to them is missing.", "The lowest plasmon is taken as the first energy at which ε₁ rises through zero with an ε₂ under 2, or under 5 if that zero is sharp. The strongest peak of energy loss can lie far higher. Over 8 eV ε₁ often grazes zero, so the plasmon can be many eV wide, and another zero could have counted. Its energy hasn't been tested against measurement.", "The remaining notes are on the crystal's structure and ground state.", "Ho is calculated as trivalent, with its 4f electrons held in the core, so their moment and levels are left out. Its PAW file is pslibrary's, regenerated with an added f projector that was set by agreement with VASP.", "The ground state's values with spin–orbit coupling are our DFT code's without it, plus the changes that VASP finds in r²SCAN, since our DFT code can't add it with our PAW files that hold 4f electrons in the core."], "caution": "The crystal's structure or ground state is in some doubt; see the notes after the results.", "values": {"unscreened_plasma_energy_of_free_electrons_eV": 3.38, "least_unscreened_plasma_energy_over_polarisations_eV": 2.82, "polarisation_of_plasmon_and_onset": "along c", "lowest_plasmon_eV": 14.87, "interband_onset_eV": null, "reflectance_percent": {"450 nm": 47, "550 nm": 48, "633 nm": 45, "650 nm": 45}, "permittivity_at_633_nm": {"ε1": 9.2, "ε2": 15}, "dip_in_reflectance": {"wavelength_nm": 700, "reflectance_percent": 44}, "interband_ε2": {"0.5 eV": 39, "0.75 eV": 24, "1 eV": 17, "1.25 eV": 16, "1.5 eV": 18, "2 eV": 15, "3 eV": 16, "5 eV": 9.4}, "colour_CIELAB": {"L*": 74, "a*": -3, "b*": 0, "C*": 3}, "sunlight_absorbed_by_an_opaque_piece_percent": 50, "daylight_through_a_10_nm_film_percent": 25, "width_of_hyperbolic_range_eV": 0.0, "absorption_of_a_small_sphere_in_water_um2_per_um3": {"400 to 700 nm": 12, "700 to 1350 nm": 5.9}, "mean_interband_ε2_from_800_to_2500_nm": 21}, "structure": {"cell": {"a": 7.555, "c": 3.746}, "sites": [["Ho", "3f", 0.4046, 0, 0], ["Rh", "1a", 0, 0, 0], ["Rh", "2d", "1/3", "2/3", 0.5], ["Sn", "3g", 0.7359, 0, 0.5]], "relaxed_in": "r²SCAN", "starting_structure": "a measured one from the Crystallography Open Database"}, "ground_state": {"method": "r²SCAN", "program": "our DFT code", "energy_above_hull_meV_per_atom": 0, "magnetic_order_without_4f_moments": "none"}, "notes_on_the_results": {"notes": ["The free electrons' plasma energy is 3.38 eV (2.8 across c and 4.3 along c). The plasmon is given for light polarised along c, where the crystal conducts best. That polarisation's ε₁ first rises through zero at 0.68 eV, but with an ε₂ of 44 that is too damped to count as a plasmon. The lowest zero that is sharp, or has little loss, is the plasmon at 14.87 eV.", "Up to 8 eV, the mean ε₂ of the transitions between bands has a local peak of 20 at 2.4 eV. For light polarised along c, the ε₂ of the transitions between bands is already over 1 at 0.3 eV, the lowest energy that is looked at, so no onset is given. A clear window, in which it stays under 1 just above the plasmon, is looked for only where the plasmon lies under 5 eV.", "At 633 nm, depending on the polarisation, it reflects 44% across c and 47% along c, a contrast of 4 points by the unrounded values.", "Between 0.5 and 5 eV, a small sphere of it in water absorbs with its most prominent peak at 0.87 eV, where its cross-section for each volume is 6.8 μm² per μm³ and ε is −2.1 + 10i for the polarisation that absorbs most. By 5 eV that cross-section has risen further, to 56. The sphere's plasmon needs ε₁ near −3.5 and a small ε₂.", "From 0.90 eV to 1.41 eV, ε₁ is negative for one polarisation and positive for another, and that is the widest of several such stretches. But to count as hyperbolic it has to be larger in size than ε₂ in both, and no such range is 0.05 eV wide. Within that stretch it comes nearest at 1.04 eV, where ε is 7.8 + 11i across c and −11 + 30i along c.", "The remaining notes are on the crystal's structure and ground state.", "Learned potentials relaxed some other structures of this formula and put them higher, and DFT didn't calculate them, so one may still be lower."]}, "run_times": {"this_property": ["Our DFT code, r²SCAN single point with independent-particle optics (9 atoms, 432 k-points, 84 empty bands): 58 min on 4 vCPUs (AMD EPYC)."]}}